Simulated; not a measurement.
{"formula": "Mg3BN3", "space_group": "P6_3/m", "property": "lattice thermal conductivity", "of": {"temperature_K": 300}, "method": {"name": "the phonons' Boltzmann equation with three-phonon, four-phonon and isotope scattering, and wave-like tunnelling between branches, on forces from r²SCAN", "program": "The DFT code, phono3py 4.13 and FourPhonon 1.3, with our own scripts for the force constants", "known_error": "In our test of r²SCAN near 300 K on 44 crystals that are bonded in three dimensions, it lay typically 13% above single crystals' measured values and 50% above polycrystals', and one in ten was off by a factor of 2."}, "notes": ["The conductivity is a mean over directions, for the perfect lattice as it is at 0 K, whether or not that survives to this temperature.", "The force constants were fitted to the forces in 86 randomly displaced supercells, with Born charges found by perturbation theory with r²SCAN.", "The strongest bonds set the cubic forces' share, which says little of a loosely held atom.", "The carriers' medians are weighted by the heat that each mode carries, and that of the free path needn't be the product of the other two. These medians follow whichever modes still carry the heat, so more scattering can raise them.", "Branches are counted from the lowest at each wavevector.", "The phonons' mesh has 539 wavevectors, and a listed mode's share of the heat is that of all its equivalent wavevectors together. The modes nearest Γ also stand for the longer waves that the mesh misses, so their shares, and those of the lowest frequencies, depend on the mesh.", "Tunnelling between branches is in the conductivity, and is left out of the shares of the heat and of the medians.", "The crystal is taken as perfectly ordered, and any mixing of its elements on one kind of site, as in a solid solution, would usually lower the conductivity, and greatly if their masses differ widely.", "Wavevectors q are in the reciprocal axes of the conventional cell.", "The remaining notes are on the crystal's structure and ground state.", "The gap in r²SCAN is typically 20 to 30% too narrow, by our tests."], "structure": {"cell": {"a": 6.036, "c": 4.474}, "sites": [["Mg", "6h", 0.3537, 0.0777, 0.25], ["B", "2c", "1/3", "2/3", 0.25], ["N", "6h", 0.0981, 0.6915, 0.25]], "relaxed_in": "r²SCAN", "starting_structure": "a calculated one from the Alexandria database"}, "values": {"conductivity_W_per_m_K": 14, "conductivity_by_axis_W_per_m_K": {"a": 14, "b": 14, "c": 14}, "isotopically_pure_conductivity_W_per_m_K": 14, "conductivity_in_100_nm_grains_W_per_m_K": 8.5, "conductivity_by_axis_within_one_100_nm_grain_W_per_m_K": {"a": 8.7, "b": 8.7, "c": 8.3}, "frequency_below_which_heat_is_carried_in_100_nm_grains_cm-1": {"50%": 149, "90%": 315}, "percent_of_heat_by_the_lowest_three_branches_in_100_nm_grains": 72, "lattice_thermal_diffusivity_mm2_per_s": 5.2, "isochoric_heat_capacity_MJ_per_m3_K": 2.68, "heat_carriers": {"median_free_path_nm": 45, "median_speed_km_per_s": 5.6, "median_lifetime_ps": 8.8, "percent_of_heat_capacity_that_carries_half_the_heat": 0.81}, "frequency_below_which_heat_is_carried_cm-1": {"50%": 109, "90%": 266}, "percent_of_heat_by_frequency_cm-1": {"0 to 50": 8, "50 to 100": 33, "100 to 150": 26, "150 to 200": 14, "200 to 250": 6, "250 to 300": 5, "300 to 350": 3, "over 350": 4}, "percent_of_heat_by_branch": {"1": 26, "2": 34, "3": 22, "4": 1, "5": 1, "6": 3, "7 to 42": 12}, "modes_that_carry_the_most_heat": [{"branch": 1, "at": "q = (1/7, 0, 0)", "equivalent_wavevectors": 6, "frequency_cm-1": 52, "speed_km_per_s": 5.7, "lifetime_ps": 61, "percent_of_heat": 9.3}, {"branch": 3, "at": "q = (1/7, 0, 1/11)", "equivalent_wavevectors": 12, "frequency_cm-1": 110, "speed_km_per_s": 9.3, "lifetime_ps": 11, "percent_of_heat": 7.2}, {"branch": 3, "at": "q = (1/7, 0, 0)", "equivalent_wavevectors": 6, "frequency_cm-1": 90, "speed_km_per_s": 9.7, "lifetime_ps": 11, "percent_of_heat": 4.7}, {"branch": 2, "at": "q = (1/7, 0, 1/11)", "equivalent_wavevectors": 12, "frequency_cm-1": 68, "speed_km_per_s": 5.8, "lifetime_ps": 18, "percent_of_heat": 4.5}, {"branch": 1, "at": "q = (0, 0, 1/11)", "equivalent_wavevectors": 2, "frequency_cm-1": 39, "speed_km_per_s": 5.7, "lifetime_ps": 100, "percent_of_heat": 4.0}, {"branch": 2, "at": "q = (0, 0, 1/11)", "equivalent_wavevectors": 2, "frequency_cm-1": 39, "speed_km_per_s": 5.7, "lifetime_ps": 100, "percent_of_heat": 4.0}, {"branch": 2, "at": "q = (1/7, 0, 0)", "equivalent_wavevectors": 6, "frequency_cm-1": 57, "speed_km_per_s": 6.0, "lifetime_ps": 22, "percent_of_heat": 3.9}, {"branch": 2, "at": "q = (1/7, 0, 2/11)", "equivalent_wavevectors": 12, "frequency_cm-1": 94, "speed_km_per_s": 5.5, "lifetime_ps": 13, "percent_of_heat": 2.2}], "heat_capacity_weighted_anharmonic_linewidth_percent_of_frequency": 1.2, "cubic_forces_at_classical_thermal_displacements_percent_of_harmonic": 13, "four_phonon_percent_of_heat_carrying_phonons_scattering": 4, "tunnelling_percent_of_conductivity": 3}, "ground_state": {"method": "r²SCAN", "program": "dft", "energy_above_hull_meV_per_atom": 40, "magnetic_order": "none"}, "notes_on_the_results": {"notes": ["The conductivity would be 4% higher without four-phonon scattering, and unchanged in the relaxation-time approximation.", "Our own correction for the longest sound waves, which phono3py's mesh samples poorly, gives 16% of the conductivity.", "The grains' walls are taken to scatter every phonon. The conductivity in grains includes 0.44 W/(m K) of tunnelling, which was calculated again with the walls' scattering added to the modes' widths. The values by axis within one grain include tunnelling.", "Tunnelling isn't calculated again for the mean values without four-phonon scattering and with one isotope of each element, but is held at 0.44 W/(m K).", "By the fitted force constants, the lowest optical mode at Γ is 234 cm⁻¹, moving the atoms mostly along c, with 99% of its kinetic energy on Mg; and the lowest mode of the waves that double the cell, at M, is 153 cm⁻¹, moving the atoms mostly perpendicular to c, with 65% of its kinetic energy on Mg and 28% on N. A mode can be low because its atoms are heavy, so these shares needn't show which atom is held most loosely.", "A separate calculation of its harmonic spectrum, by frozen waves, found no imaginary mode at its own wavevectors.", "The remaining notes are on the crystal's structure and ground state.", "Another structure of this formula, a measured one (COD 1511235) in space group P6_3/mmc, lies 24 meV per atom below the crystal."]}, "run_times": {"this_property": ["Drawing of randomly displaced supercells: 2 s on 4 vCPUs (Intel Xeon).", "r²SCAN single point, 56 runs: from 9 s (42 atoms, 6 k-points) to 20 s (56 atoms, 2×2×2 k-mesh) on 4 vCPUs (AMD EPYC), summing to 14 min.", "r²SCAN single point, 34 runs: from 6 s to 11 s (both of those: 70 atoms, 2×2×2 k-mesh) on 16 vCPUs (AMD EPYC), summing to 4.9 min.", "r²SCAN DFPT permittivity and Born charges with their ground state (14 atoms, 80 k-points, further k-points of its own for the field's response): 9 s on 16 vCPUs (AMD EPYC).", "phono3py and FourPhonon, phonon Boltzmann transport with three-phonon scattering and randomly sampled four-phonon processes, after a fit of force constants to given forces (14 atoms, 539 three-phonon q-points): 3.1 min on 16 vCPUs (AMD EPYC).", "Together these used 3.1 vCPU-hours."]}}